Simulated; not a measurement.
{"formula": "Ta4Co5As5", "space_group": "I-4", "property": "point defect", "of": {"defect": "P on As's site", "site": ["As", "8g", 0.0946, 0.2124, 0.7512]}, "method": {"name": "HSE06 supercell at one k-point, with the atoms held where r²SCAN left them after a search in PBEsol, and corrected for its size", "program": "VASP 6.6.1, with our DFT code for the band gap and the permittivities, and pydefect 0.10.1 for the correction"}, "notes": ["An electron that might trap itself beside it wasn't sought. Only the nearest neighbours are listed, so longer bonds may be left out.", "The remaining notes are on the crystal's structure and ground state.", "The gap in r²SCAN is typically 20 to 30% too narrow, by our tests."], "values": {"host_band_gap_eV": 1.89, "stable_charges": [1, 0], "transition_levels": [{"charges": "+1/0", "above_valence_band_eV": 1.01, "below_conduction_band_eV": 0.87}]}, "structure": {"cell": {"a": 8.854, "c": 5.656}, "sites": [["Ta", "8g", 0.0979, 0.2003, 0.2517], ["Co", "2a", 0, 0, 0], ["Co", "8g", 0.1061, 0.7095, 0.4876], ["As", "2c", 0, 0.5, 0.25], ["As", "8g", 0.0946, 0.2124, 0.7512]], "relaxed_in": "r²SCAN", "starting_structure": "a calculated one from the Open Quantum Materials Database"}, "ground_state": {"method": "r²SCAN", "program": "our DFT code", "energy_above_hull_meV_per_atom": 0, "magnetic_order": "none"}, "notes_on_the_results": {"notes": ["Charges from +2 to −2 were calculated, in a supercell of 56 atoms whose images lie 10.5 Å apart. There, at one mean-value k-point, away from Γ, VASP relaxed 16 defect structures with PBEsol, and then, with r²SCAN, the best at each charge that the defect held. A relaxation stops, often at its first step in the second functional, once it is predicted to gain under 4 meV more in the first or 8 meV in the second, and that gain is counted. One that runs out of steps may have up to 50 meV left. The size correction (after Kumagai and Oba) uses a static permittivity of 25. Of two sites it is on the one that is lowest at a charge of 0, by 0.12 eV in PBEsol. Its other charges were started only there, and on another site its levels may differ.", "VASP then ran HSE06 on three of the defect's structures and on the perfect cell, with the atoms held. Those are the states that were stable in r²SCAN or might become so, and the hybrid hasn't tested any other charge. The valence-band top is the perfect cell's highest level, moved by r²SCAN's step from its k-point to the true top, and the gap of 1.9 eV is HSE06's by our DFT code. These values leave out spin–orbit coupling, which narrows the ground state's gap by 0.02 eV.", "As the Fermi level rises through the gap, the defect's charge goes from +1 to 0. (+1/0) lies 1.01 eV above the valence-band top and 0.87 eV below the conduction-band bottom. No negative state was found to be stable in the gap.", "Counting from the valence-band top, the study from r²SCAN's energies, in the same gap, has (+2/+1) at 0.14 eV; (+1/0) at 0.73 eV.", "At a charge of 0, it has 4 Co at 2.31 to 2.44 Å and 5 Ta at 2.78 to 2.84 Å, where As had 4 Co at 2.39 to 2.49 Å and 5 Ta at 2.80 to 2.90 Å. At a charge of +1, with one unpaired electron and 66% of the atoms' spin on one Co, it has 4 Co at 2.29 to 2.41 Å and 5 Ta at 2.77 to 2.83 Å, where As had 4 Co at 2.39 to 2.49 Å and 5 Ta at 2.80 to 2.90 Å.", "In the study in r²SCAN, the hole at a charge of +1 is centred on the host's Co, and no opposite charge draws it to this P. So the perfect crystal may hold such a hole about as well, which wasn't tested in the same way, and the level (+1/0) may not be the defect's own. HSE06 may make the gap of a non-magnetic compound of Co far too wide, as it does pyrite's by over 1 eV, so levels may lie nearer one edge or both than is given."], "on_the_method": {"known_error": "This sort of defect wasn't checked systematically, but donors' levels deeper than 0.1 eV were 0.3 eV from measured ones on average, and anion vacancies' 0.5 eV."}}, "run_times": {"this_property": ["Our DFT code, r²SCAN single point (14 atoms, 45 k-points): 15 s on 4 vCPUs (AMD EPYC).", "Our DFT code, HSE06 single point with band energies (14 atoms, 81 k-points, bands at 7 k-points): 3.9 min on 16 vCPUs (AMD EPYC).", "Our DFT code, r²SCAN single point with band energies (14 atoms, 5×5×5 k-mesh, bands at 4 k-points): 26 s on 4 vCPUs (AMD EPYC).", "Our DFT code, r²SCAN DFPT Γ-point phonons, permittivity and Born charges with their ground state (14 atoms, 96 k-points, further k-points of its own for the field's response): 77 s on 16 vCPUs (AMD EPYC).", "pydefect, finite-size charge corrections, 16 runs: 2 to 4 s each on 4 vCPUs (AMD EPYC), summing to 47 s.", "Its runs, timed or not, include those on the perfect crystal, and the semilocal search for the defect's structures."]}}